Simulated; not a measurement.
{"formula": "Au2IBr", "space_group": "P2/c", "property": "Mössbauer parameters", "of": {"nucleus": "197Au"}, "method": {"name": "r²SCAN+rVV10", "program": "dft", "known_error": "Those of linear gold(I) were 11 to 38% too small, and those of square-planar gold(III) up to 1.9 mm/s off, most of all where the measured one is near zero."}, "notes": ["Spin–orbit coupling is left out, which can move the gradients at and beside Au and I. In our tests it moved some heavy elements' by next to nothing, and Bi's in Bi₂Se₃ by over half.", "The remaining notes are on the crystal's structure and ground state.", "In our tests on compounds of Rh, Ir, Pd, Pt or Au with oxygen or a halogen, the gap in r²SCAN+rVV10 was typically 30 to 50% narrower than HSE06's, which may itself be too wide."], "values": {"sites": {"Au1": {"isomer_shift_mm_per_s": null, "quadrupole_splitting_mm_per_s": -3.0, "Vzz_1e21_V_per_m2": -27.4, "asymmetry": 0.43, "Vzz_axis": "along its bonds to Br and I"}, "Au2": {"isomer_shift_mm_per_s": null, "quadrupole_splitting_mm_per_s": -3.33, "Vzz_1e21_V_per_m2": -30.4, "asymmetry": 0.43, "Vzz_axis": "along its bonds to Br and I"}}}, "structure": {"cell": {"a": 7.177, "b": 4.967, "c": 13.676, "beta": 95.64}, "sites": [["Au", "4g", 0.0218, 0.162, 0.3587], ["Au", "4g", 0.2614, 0.1914, 0.9945], ["I", "4g", 0.3121, 0.4648, 0.3592], ["Br", "4g", 0.2606, 0.1204, 0.6361]], "relaxed_in": "r²SCAN+rVV10", "starting_structure": "a calculated one from the Alexandria database"}, "ground_state": {"method": "r²SCAN+rVV10", "program": "dft", "energy_above_hull_meV_per_atom": 35, "magnetic_order": "none"}, "notes_on_the_results": {"notes": ["The parameters are for atoms at rest. Velocities are for the γ ray of 77.3 keV. The splitting has the sign of eQVzz, for the ground level's tabulated quadrupole moment Q of +547 mb (Stone, IAEA, INDC(NDS)-0833, 2021). A site's number counts its element's sites in the structure's order.", "At Au1 the isomer shift comes out as −0.19 mm/s.", "At Au2 the isomer shift comes out as −0.22 mm/s.", "By Löwdin's projections in the DFT code, Au1's d orbitals hold 9.77 electrons, and dxy + dx²−y² − (dxz + dyz)/2 − dz² is +0.17, with z along the axis of Vzz; Au2's d orbitals hold 9.78 electrons, and dxy + dx²−y² − (dxz + dyz)/2 − dz² is +0.16, with z along the axis of Vzz. These counts move charge from anions to cations, so they compare only between sites with like neighbours, and to about 0.03 electron. A positive imbalance makes Vzz more positive, but uneven p orbitals, which aren't counted, often outweigh it.", "The isomer shift is against a source in Pt, from the density at the nucleus by a straight line that is fitted to the measured shifts of 12 sites. It misses those by nearly a fifth of their range, so the shift isn't given as a value."]}, "run_times": {"this_property": ["r²SCAN+rVV10 single point with electric field gradients (16 atoms, 80 k-points): 88 s on 4 vCPUs (Intel Xeon).", "r²SCAN+rVV10 single point (16 atoms, 80 k-points): 51 s on 16 vCPUs (Intel Xeon).", "Together these used 19 vCPU-minutes."]}}